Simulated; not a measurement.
{"formula": "LaSc2Mg9", "space_group": "R-3m", "property": "magnetic ground state among collinear orders", "method": {"name": "r²SCAN", "program": "dft", "known_error": "On metals with no moment on V to Ni or in an f shell in our tests, it told rightly whether a magnet has a net moment or is an antiferromagnet in 4 of 7, gave moments to 7 of 18 that have no magnetic order, and made weak magnets' moments several times too large. Its competing phases and elements may have used any of our builds. Put on one zero, their energies agreed within 0.13 meV per atom in nine of ten, but about one magnetic run in fifty ended in another state."}, "notes": ["The moments are spins alone, and a site's is that within a sphere whose radius is about 0.4 of its atom's shortest bond."], "caution": "Some of these results are doubtful; see the notes after them.", "values": {"magnetic_order": "antiferromagnetic", "kind_of_order_is_decided_in_this_method": false, "net_moment_μB_per_formula_unit": 0.0, "site_moments_μB": {"Sc": [0.34, -0.34]}, "list_of_orders": [{"order": "spins opposed in 1/3 of the Sc–Sc pairs at 3.64 Å and all at 8.48 Å", "energy_meV_per_magnetic_atom": -1.3}, {"order": "parallel spins", "energy_meV_per_magnetic_atom": 0}, {"order": "no moments", "energy_meV_per_magnetic_atom": 1.5}, {"order": "the ground state's order (spins opposed in none of the Sc–Sc pairs at 3.64 Å and all at 8.48 Å)", "energy_meV_per_magnetic_atom": 2.6}]}, "structure": {"cell": {"a": 5.956, "c": 29.003}, "sites": [["La", "3a", 0, 0, 0], ["Sc", "6c", 0, 0, 0.1461], ["Mg", "3b", 0, 0, 0.5], ["Mg", "6c", 0, 0, 0.3342], ["Mg", "18h", 0.1635, 0.8365, 0.2465]], "relaxed_in": "r²SCAN", "starting_structure": "a calculated one from the Alexandria database"}, "ground_state": {"method": "r²SCAN", "program": "dft", "energy_above_hull_meV_per_atom": 50}, "notes_on_the_results": {"notes": ["By their coarse meshes of k-points, the list's energies can be several meV off.", "The magnetic order is undecided, since the lowest states are too close to rank with confidence. One of them has a net moment of 1.2 μB per formula unit, and the values are for another. Spins are parallel out to 6.98 Å, and opposed in all of the Sc–Sc pairs at 8.48 Å and in none at 9.18 Å. The spins form (001) layers 1.2 to 8.5 Å apart, two up and two down. DFT often gives a metal weak moments that the real one lacks, so this one's may not be real.", "This is the lowest state found from nine collinear starts. The list's distances and energies, per Sc, are from rougher runs with fewer k-points, on the structure relaxed from parallel spins. With the full k-points, and relaxed only where that promised a gain, this state lies 0.5 meV per Sc below parallel spins. Relaxing this order promised next to no gain, so its structure is the one to which the parallel start relaxed. The order that is lowest in the list ends 1.3 meV per Sc above this one. The list leaves out further states, from +3.9 up."]}}